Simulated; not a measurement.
{"formula": "La4GeBi2", "space_group": "I-42d", "property": "phonon-limited electrical resistivity", "method": {"name": "An attempt at harmonic phonons and their coupling to each spin's electrons by linear response in PBEsol, without spin–orbit coupling", "program": "dft", "known_error": "It leaves out magnons and disorder of the spins, and in our tests it gave 0.24 to 0.79 times the measured resistivities of seven magnets that are ordered at 300 K, and Fe's current a polarisation of 21%, against 77% measured in a film (arXiv:2412.20531)."}, "notes": ["It's in PBEsol since we don't run r²SCAN's linear response on magnets."], "caution": "The crystal's structure or ground state is in some doubt; see the notes after the results.", "values": {"resistivity_300K_microohm_cm": null}, "structure": {"cell": {"a": 9.618, "c": 9.842}, "sites": [["La", "16e", 0.0688, 0.1944, 0.2953], ["Ge", "4a", 0, 0, 0], ["Bi", "8d", 0.3871, 0.25, 0.125]], "relaxed_in": "r²SCAN+rVV10", "starting_structure": "a calculated one, made by putting other elements into a structure from the Materials Project or the Crystallography Open Database and relaxing it with the learned potential PET-OMat"}, "ground_state": {"method": "r²SCAN+rVV10", "program": "dft", "energy_above_hull_meV_per_atom": 20, "magnetic_order": "ferromagnetic"}, "notes_on_the_results": {"notes": ["No value is given. PBEsol loses its moments, so the response would be of another state than the ground state's. Either state may be the real one.", "The remaining notes are on the crystal's structure and ground state.", "DFT often gives a metal weak moments that the real one lacks, so this one's may not be real."]}, "run_times": {"this_property": ["PBEsol single point, 3 runs (14 atoms): from 28 s (3×3×3 k-mesh, spin-polarised) to 2.7 min (6×6×6 k-mesh, spin-polarised) on 4 vCPUs (Intel Xeon), summing to 4.0 min.", "PBEsol relaxation (14 atoms, 5×5×5 k-mesh, 6 steps): 23 s on 16 vCPUs (Intel Xeon).", "Together these used 22 vCPU-minutes."]}}